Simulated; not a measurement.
{"formula": "TlCr2Te4", "space_group": "R-3m", "property": "magnetic ground state among collinear orders", "method": {"name": "r²SCAN+rVV10", "program": "dft", "known_error": "On metals of V to Ni other than oxides and halides in our tests, it told rightly whether a magnet has a net moment or is an antiferromagnet in 82 of 96, made strong magnets' net moments 14% too large on average, and gave moments to 13 of 22 that have no magnetic order. Its competing phases and elements may have used any of our builds. Put on one zero, their energies agreed within 0.13 meV per atom in nine of ten, but about one magnetic run in fifty ended in another state."}, "notes": ["The moments are spins alone, and a site's is that within a sphere whose radius is about 0.4 of its atom's shortest bond.", "A label such as Te1 counts that element's sites, in the structure's order.", "The values with spin–orbit coupling rest on a further run, with no atom moved and the spins started along c. All the others leave it out.", "Plain r²SCAN's moments in the antiferromagnetic metals that we tested were about right where the measured ones are large, but 1 to 2 μB too high where those are about 2 μB or less. Plain r²SCAN also gives moments, small or large, to many metals that have no magnetic order."], "caution": "Some of these results are doubtful; see the notes after them.", "structure": {"cell": {"a": 4.007, "c": 40.987}, "sites": [["Tl", "3a", 0, 0, 0], ["Cr", "6c", 0, 0, 0.4289], ["Te", "6c", 0, 0, 0.1312], ["Te", "6c", 0, 0, 0.2738]], "relaxed_in": "r²SCAN+rVV10", "starting_structure": "a calculated one from the Alexandria database"}, "values": {"magnetic_order": "antiferromagnetic", "kind_of_order_is_decided_in_this_method": true, "net_moment_μB_per_formula_unit": 0.0, "site_moments_μB": {"Tl": [0.03, -0.03], "Cr": [3.17, -3.17], "Te1": [0.21, -0.21], "Te2": [0.15, -0.15]}, "with_spin_orbit": {"sizes_of_spin_moments_μB": {"Cr": 3.18, "Te": 0.17}}, "without_it_on_the_same_k_points": {"sizes_of_spin_moments_μB": {"Cr": 3.17, "Te": 0.18}}, "list_of_orders": [{"order": "the ground state's order (spins opposed in none of the Cr–Cr pairs at 4.00 Å, all at 5.90 Å and none at 8.17 Å)", "energy_meV_per_magnetic_atom": -3.3}, {"order": "spins opposed in none of the Cr–Cr pairs at 4.00 Å, none at 5.90 Å and all at 8.17 Å", "energy_meV_per_magnetic_atom": -2.8}, {"order": "parallel spins", "energy_meV_per_magnetic_atom": 0}, {"order": "spins opposed in none of the Cr–Cr pairs at 4.00 Å, all at 5.90 Å and all at 8.17 Å", "energy_meV_per_magnetic_atom": 8.0}]}, "ground_state": {"method": "r²SCAN+rVV10", "program": "dft", "energy_above_hull_meV_per_atom": 12}, "notes_on_the_results": {"notes": ["By their coarse meshes of k-points, the list's energies can be several meV off.", "Spins are parallel out to 4.01 Å, and opposed in all of the Cr–Cr pairs at 5.83 Å and in none at 6.94 Å. The spins form (001) layers 5.8 to 7.8 Å apart, two up and two down.", "This is the lowest state found from 11 collinear starts. The list's distances and energies, per Cr, are from rougher runs with fewer k-points, on the structure relaxed from parallel spins. With the two compared states relaxed and with the full k-points, this state lies 5.9 meV per Cr below parallel spins. The list leaves out further states, from +43 up."]}}